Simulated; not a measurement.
{"film": "amorphous Ga–Zn oxide (Ga:Zn = 1:5)", "defect": "an oxygen vacancy", "method": "Plane-wave PAW DFT in VASP 6.6.1, with the potentials In_d, Ga_d_GW, Zn, O and H, at 450 eV, in a periodic amorphous cell of about 72 metal atoms, made self-consistent at the one k-point (¼, ¼, ¼). Each run begins with a rough one in PBEsol, which in a charged cell gives a BRMIX warning, as it starts from neutral atoms. Every run is a single point at a structure that r²SCAN relaxed in our DFT code, in a cell that a learned potential had quenched. A defect's structure is a minimum from a search about one site. It needn't be the lowest there, nor its charge the stable one. The cell has one defect for about 100 O, and a uniform background cancels any charge. Its O are matched to the perfect film's by the least movement, which also names any vacant site, and a distance from the defect is from the nearest of that site and its H. r²SCAN and LAK are meta-GGAs, and HSE06 is a screened hybrid. A shift is a core electron's binding energy, as XPS sees it, less its element's mean in the perfect cell. An initial-state shift has no hole, and is that of the depth of r²SCAN's 1s level, for the metals too. A shift with the hole comes from the cost in total energy of taking an electron from one atom's O 1s, In 3d, Ga 2p or Zn 2p shell and out of the cell, while the valence electrons relax, without spin, and the atoms and the other core electrons are held. That cost less the 1s level's depth is set against its mean over eight O, or two atoms of that metal, drawn at random from the perfect cell, and the difference is added to the initial-state shift. A defect's cell is aligned with the perfect one on the levels of the half of the atoms that lie furthest from the defect. The atoms described are any hydroxyl's O, the nearest metal to any H on metal and, where electrons are trapped, the nearby metal or pair of metals whose spheres gain most s electrons in r²SCAN. Beside an H, those must also match the metals that hold the electrons in our DFT code. If that leaves no O or no metal, the most changed one is added, which is that within 4 Å whose 1s level the defect moves most, up or down. In, Ga and Zn count as bonded to O within 2.65, 2.35 and 2.5 Å, and to H within 2.45, 2.2 and 2.25, and H to O within 1.3.", "film's_making": "The film is modelled by 7 cubic, periodic and stoichiometric cells of 150 atoms, with no surface and no hydrogen of their own. A learned potential cooled each from a melt, at 30 K/ps from 1,900 to 700 K, at no pressure. Most compositions were cooled more slowly, but those like this one then tend to crystallise. 1 more of this film's cells was dropped for beginning to crystallise. r²SCAN relaxed the cells to zero pressure, though a cube keeps a shear stress of about 1 GPa, and aged them: it put a vacancy (neutral, and +2) or a proton at each O, or a hydride beside each metal atom, relaxed, undid that and relaxed again, and kept any form that was over 0.04 eV lower with no O–O or metal–metal bond. A wider search can still find lower ones. A sputtered or ALD film isn't made so, and its structure may differ.", "known_errors": "An initial-state shift can have the wrong sign beside a defect: in our first 450 or so defects, r²SCAN's hole added 0.4 to 1.0 eV at a hydroxyl, and took 0.3 to 1.0 eV from a metal with trapped electrons, 0.2 ± 0.1 from a hydride's metal and 0.1 ± 0.2 from an O beside a vacancy. Beside a charged defect that was alone, with no free carriers, the shifts would be roughly 0.2 eV higher for each positive charge and lower for each negative one, which can be 100% of them, and that isn't added. The few drawn atoms leave the zero of the shifts with a hole unsure by about 0.04 eV, or 8% of a shift of 0.5 eV. In five defects' cells, a cutoff of 600 eV or four k-points moved r²SCAN's shifts by at most 0.01 eV, or 2% of their mean size. Between gases, such shifts were within about 5% of those of PySCF with all electrons, though each metal had only two or three gases. No larger cell was tried, and no second code has repeated a film.", "lab_check": "Against hydroxyls' measured O 1s shifts in eight crystalline hydroxides and oxyhydroxides, r²SCAN's were 14% (0.16 eV) off on average, mostly too small, which passes our bar of 25%. LAK's and HSE06's were 12% off. In amorphous InGaZnO₄, ZnGa₂O₄ and ZnAl₂O₄, seven separations of O 1s from a metal's line, less the same in that metal's own oxide, were 92% (0.23 eV) off in r²SCAN, which misses that bar, though the sources themselves scatter by 0.1 to 0.3 eV. The shifts of metal–metal bonds in GaSe and InSe had the right sign and were 33% too small, but are too few for a test. No shift at a vacancy or a hydride was checked.", "series": "XPS shifts: oxygen vacancies in amorphous Ga–Zn oxide (Ga:Zn = 1:5)", "cell": {"name": "cell 7, site 131", "atoms_with_no_defect": "Ga12 Zn60 O78", "side_Å": 12.29, "film's_density_g/cm³": 5.27}, "charge": "+2", "metals_about_the_vacant_site_in_the_perfect_film": "Ga2Zn", "atoms_within_4_Å_of_the_defect_or_described_below,_by_their_numbers_in_this_cell,_xyz_in_Å": "the vacant site: 0.00 0.00 0.00; Ga 11: -1.70 -0.79 -0.20; Zn 51: 0.53 -0.69 2.02; O 82: -1.25 -1.52 1.38; O 138: 0.52 1.27 2.09; O 108: -1.21 -1.84 -1.55; O 103: -2.76 0.61 -0.65; O 83: 2.12 -1.83 -1.70; Zn 17: -1.27 2.01 2.33; O 122: 0.89 1.07 -3.06; O 125: 2.12 -1.83 1.86; O 145: -0.84 2.93 -1.64; Zn 65: 0.35 -2.62 -2.33; Zn 66: -2.07 1.62 -2.35; O 126: -2.75 0.74 2.17; Ga 10: 0.91 2.74 -2.19; Zn 69: 2.29 -0.28 -2.85; Zn 16: 2.49 -2.69 0.02; O 129: 1.97 3.01 -0.75; Zn 67: -2.05 -0.75 3.18; O 142: -0.16 -1.17 3.81", "about_this_form": ["The film doesn't go back once this defect is undone, so its changes include a lasting rearrangement."], "atoms": [{"line": "O 1s of atom 82", "is": "the most changed O within 4 Å", "neighbours_(and_how_many_O_each_metal_has)": "Ga at 1.80 Å (3 O), Zn at 2.06 Å (4 O), Zn at 2.11 Å (4 O), Zn at 2.16 Å (4 O)", "from_the_defect_Å": 2.41, "in_the_perfect_film": "Ga at 1.85 Å (4 O), Zn at 1.98 Å (4 O), Zn at 1.98 Å (4 O), Zn at 2.33 Å (5 O)", "moved_from_there_Å": 1.17, "initial-state_shift_in_r²SCAN_eV": 0.63, "of_which_the_change_from_the_perfect_film_eV": 0.76, "shift_with_the_hole_eV": {"r²SCAN": 0.56, "LAK": 0.59, "HSE06": 0.64}}, {"line": "Ga 2p of atom 11", "is": "the most changed metal within 4 Å", "neighbours": "O at 1.78, 1.80 and 1.81 Å; nearest metal Zn at 2.87 Å", "from_the_defect_Å": 1.88, "in_the_perfect_film": "O at 1.82, 1.85, 1.87 and 1.89 Å; nearest metal Zn at 2.96 Å", "moved_from_there_Å": 0.08, "initial-state_shift_in_r²SCAN_eV": 0.85, "of_which_the_change_from_the_perfect_film_eV": 1.08, "shift_with_the_hole_eV": {"r²SCAN": 0.74, "LAK": 0.71, "HSE06": 0.84}}], "other_atoms_within_4_Å": {"columns": "the atom (and its neighbours), its distance from the defect in Å, its initial-state shift in r²SCAN, and the change in that from the perfect film, in eV", "rows": ["Zn 51 (4 O) 2.20 0.39 0.03", "O 138 (GaZn2, was GaZn3) 2.50 0.16 -0.06", "O 108 (GaZn2) 2.69 -0.12 0.51", "O 103 (GaZn3) 2.90 0.67 0.42", "O 83 (Zn4) 3.27 0.22 0.06", "Zn 17 (4 O) 3.33 -0.19 -0.02", "O 122 (GaZn3) 3.36 -0.10 -0.35", "O 125 (GaZn3) 3.36 0.77 -0.03", "O 145 (Ga2Zn) 3.46 0.22 0.13", "Zn 65 (4 O) 3.52 -0.24 0.20", "Zn 66 (4 O) 3.53 -0.24 -0.10", "O 126 (Zn4) 3.57 -0.31 -0.10", "Ga 10 (4 O) 3.62 -0.10 -0.10", "Zn 69 (4 O) 3.67 -0.16 -0.04", "Zn 16 (4 O) 3.67 0.10 -0.15", "O 129 (GaZn2) 3.67 -0.20 -0.01", "Zn 67 (4 O) 3.85 0.42 0.50", "O 142 (Zn4) 3.99 0.00 0.05"]}, "initial-state_shifts_in_r²SCAN_of_the_cell's_77_O": {"mean_change_from_the_perfect_film_of_the_11_within_4_Å_eV": 0.13, "greatest_eV": {"here": 0.77, "at_the_same_sites_in_the_perfect_film": 0.79}, "number_over_+0.8_eV": {"here": 0, "at_the_same_sites_in_the_perfect_film": 0}}, "rough_addition_to_the_shifts_beside_the_defect_if_it_were_alone,_with_no_background_or_free_carriers,_as_a_point_charge_in_the_film's_calculated_static_permittivity_eV": 0.49, "mean_seconds_for_one_hole_on_16_vCPUs,_with_the_last_two_starting_from_r²SCAN's_orbitals": {"the start in PBEsol": 182, "r²SCAN": 216, "LAK": 253, "HSE06": 2493}, "run_times": ["r²SCAN ground state, with core levels and field gradients, in VASP, 2 runs (149 to 150 atoms): 439 to 501 s each on 16 vCPUs (Intel Xeon).", "single points with a core hole in r²SCAN, then LAK, then HSE06, in VASP, 2 runs (149 atoms): 3,130 to 3,161 s each on 16 vCPUs (AMD EPYC, Intel Xeon).", "LAK ground state, with core levels and field gradients, in VASP (149 atoms): 389 s on 16 vCPUs (AMD EPYC).", "HSE06 ground state, with core levels and field gradients, in VASP (149 atoms): 1,879 s on 16 vCPUs (AMD EPYC)."]}